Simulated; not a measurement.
{"formula": "Mn(SO4)2", "space_group": "P-1", "property": "effective masses", "method": {"name": "r²SCAN+U+rVV10 without spin–orbit coupling or phonons, as the bare bands' conductivity masses, averaged over each edge's carriers at 300 K", "program": "The DFT code and BoltzTraP2 26.3.1"}, "notes": ["A carrier's mass is the harmonic mean over directions.", "The distance to the next band is the least at one k-point, among the states within 0.1 eV of the edge.", "The moments are held in their order, which a real crystal may have lost at 300 K. Another order, even of nearly the same energy, can halve or double a heavy mass.", "Values are capped at 50 mₑ. A heavier mass is only rough, and the interpolation's noise can make it far too light.", "These masses can depend strongly on the U, and with the same U two codes differed by a quarter in one of our tests. Real carriers in such a crystal may hop as small polarons, which are left out.", "The remaining notes are on the crystal's structure and ground state.", "In our tests on oxides, the gap in r²SCAN with a U missed measured ones by 0.5 eV on average, and was about as often too wide as too narrow.", "r²SCAN+U+rVV10 can choose the wrong magnetic order, or give one to a crystal that really has none."], "caution": "Some of these results are doubtful; see the notes after them.", "values": {"electron_mass_mₑ": 4.9, "electron_masses_by_direction_mₑ": {"along [1−10]": 2.2, "at 2° from [110]": 5.8, "normal to the ab plane": "over 50"}, "electron_mass_within_layers_mₑ": 3.2, "electron_density_of_states_mass_mₑ": 6.7, "effective_density_of_conduction_states_at_300_K_per_cm3": 4.3e+20, "distance_to_the_next_conduction_band_of_its_spin_eV": 0.21, "hole_mass_mₑ": 5.6, "hole_masses_by_direction_mₑ": {"at 8° from [101]": 3.6, "at 17° from the normal to the ac plane": 4.6, "at 9° from [11−1]": 21}, "hole_mass_within_layers_mₑ": 5.3, "hole_density_of_states_mass_mₑ": 9.2, "effective_density_of_valence_states_at_300_K_per_cm3": 7e+20, "distance_to_the_next_valence_band_of_its_spin_eV": 0.0}, "structure": {"cell": {"a": 4.595, "b": 4.764, "c": 6.584, "alpha": 88.56, "beta": 83.46, "gamma": 63.99}, "sites": [["Mn", "1a", 0, 0, 0], ["S", "2i", 0.3954, 0.3433, 0.7666], ["O", "2i", 0.2334, 0.2355, 0.9416], ["O", "2i", 0.2417, 0.8437, 0.2307], ["O", "2i", 0.3032, 0.3214, 0.5722], ["O", "2i", 0.3252, 0.6722, 0.829]], "relaxed_in": "r²SCAN+U+rVV10 (U = 1.7 eV on Mn)", "starting_structure": "a calculated one from the Alexandria database"}, "ground_state": {"method": "r²SCAN+U+rVV10", "program": "dft", "energy_above_hull_meV_per_atom": 24, "magnetic_order": "antiferromagnetic", "kind_of_order_is_decided_in_this_method": false}, "notes_on_the_results": {"notes": ["Electrons: 2.25 mₑ along [1−10], 5.77 at 2° from [110] and 6500 normal to the ab plane, with a harmonic mean of 4.86. Within the layers the mass runs from 2.25 mₑ along [1−10] to 5.77 at 2° from [110], with a harmonic mean of 3.24. Their density-of-states mass, with all bands and valleys, is 6.68 mₑ. At the edge's own wavevector, the next band of its spin lies 0.40 eV higher. Among the states within 0.1 eV of the edge, that vertical distance falls to about 0.21 eV.", "The magnetic cell is twice as large as the crystal's primitive cell. That folds the bands, so the next band can be the same one, brought from another wavevector.", "The remaining notes are on the crystal's structure and ground state.", "The crystal's relaxation began in space group P-3m1 with 11 atoms in the primitive cell, and didn't keep that symmetry.", "The magnetic order is undecided, since the lowest states are too close to rank with confidence.", "The gap depends on the order: in r²SCAN+U+rVV10, though on other k-points, another state, with a net moment of 3.0 μB per formula unit, has a gap that is about 0.1 eV narrower."], "on_the_method": {"known_error": "We have no test on magnets or on bands as narrow as its electrons' and holes', whose masses depend strongly on the functional and the U, and whose real carriers often hop as small polarons."}}, "run_times": {"this_property": ["r²SCAN+U+rVV10 single point with band energies, 6 runs (22 atoms, 192 k-points, spin-polarised): from 39 s (bands at 134 k-points) to 63 s (bands at 1 k-point) on 16 vCPUs (Intel Xeon), summing to 5.5 min.", "BoltzTraP2, band interpolation and Boltzmann transport (22 atoms, 18 bands, 512 irreducible k-points): 41 s on 4 vCPUs (AMD EPYC).", "Together these used 90 vCPU-minutes."]}}